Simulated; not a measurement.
{"series": "Mo in place of the oxide's cation, in a stack of monoclinic HfO₂(010) between Mo(110) electrodes with 5.6 more O per nm², by its depth", "what_changes": "its depth", "about": "These values are gathered from the members' own records, and the series may have further members that aren't given here. A pair of members is compared in the methods that have both. The methods disagree on it if two put it in opposite orders, each by more than any stated margin, and it's otherwise too close to tell if one is within that margin. Signs are counted likewise. A percentage is null where the mean size is within the margin. Agreement between methods doesn't show that they're right.", "quantities": [{"quantity": "the formation energy at the electrode's Fermi level, with atoms from their elements, in eV", "methods_and_checks": ["Plane-wave PAW DFT, with waves that fade out about a cutoff of 510 eV and end at 561, a shifted 2×2×1 k-mesh and 0.2 eV of Gaussian smearing, extrapolated to none. The meta-GGA r²SCAN relaxed all the atoms, and so did the screened hybrid HSE06 for a defect that was put over 3.5 Å into the oxide. The other values, with the meta-GGA LAK's and the GGA PBEsol's, are single points on r²SCAN's structures. Each functional's last run had a search for lower electronic states, and a free spin unless a note says otherwise. A hybrid gives the oxide the widest gap of these, and is the least suited to the metal. Against 10 measured barriers for electrons, in stacks with stoichiometric interfaces, HSE06 was 1.34 eV off on average (42% of their size), mostly too low. That failed our check, as it did no better between like cases than predicting no change. Against 8 measured barriers for electrons, in stacks with oxidised interfaces, HSE06 was 0.80 eV off on average (25% of their size), mostly too low. That failed our check, as it did no better between like cases than predicting no change. A defect's shift of the barrier had the measured sign in 9 of 9 cases in HSE06, as a median over sites, though 7 of those medians were under 0.1 eV. No formation energy or size of a shift was checked. The cell is neutral, so any charge on the defect comes from the electrodes, whose Fermi level sets it. Every value is for this cell's 9.4 × 10¹³ defects per cm², with no correction to a lone defect. Inside the oxide that density favours smaller charges, lowers a positive defect's levels and raises a negative one's. No value has vibrations or temperature."], "members": [{"member": "3.2 Å from the electrode's outer plane at interface 1, in the monoclinic HfO₂, where Hf91 had seven O", "HSE06": 5.45, "LAK": 5.13, "r²SCAN": 5.53, "PBEsol": 5.54}, {"member": "10.5 Å from the electrode's outer plane at interface 2, in the monoclinic HfO₂, where Hf161 had seven O", "note": "Its charge state is −1 in HSE06 and 0 in r²SCAN. In HSE06 charge 0 is only 0.04 eV higher. In LAK charge 0 is only 0.03 eV higher.", "HSE06": 5.67, "LAK": 5.35, "r²SCAN": 5.81}], "agreement": {"margin": 0.05, "all methods": {"on_each_member's_sign": {"agree": 2, "disagree": 0}, "on_each_pair's_order": {"agree": 1, "disagree": 0}}, "LAK against HSE06": {"on_each_member's_sign": {"agree": 2, "disagree": 0}, "on_each_pair's_order": {"agree": 1, "disagree": 0}, "mean_difference": -0.32, "mean_absolute_difference_as_percent_of_the_mean_size": 5.8, "mean_absolute_difference_in_changes_between_members_as_percent_of_their_mean_size": 0.0}, "r²SCAN against HSE06": {"on_each_member's_sign": {"agree": 2, "disagree": 0}, "on_each_pair's_order": {"agree": 1, "disagree": 0}, "mean_difference": 0.11, "mean_absolute_difference_as_percent_of_the_mean_size": 2.0, "mean_absolute_difference_in_changes_between_members_as_percent_of_their_mean_size": 27.3}}}]}